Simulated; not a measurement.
{"what": "Modifying a surface, as before an etch: added O, on Ge(111), with one H on each top Ge atom", "coverage": "18 O atoms in the cell, which is 14.4 per nm², or 2 for each (1×1) cell of the unreconstructed face", "series": "The coverage changes, through 1, 2, 3, 9, 18 and 27 in the cell.", "method": "Plane-wave PAW DFT in our DFT code, with a smooth cutoff centred on 570 eV, a Γ-centred 3×3 mesh, a dipole correction, and Gaussian smearing of 0.02 eV, extrapolated to zero. Slabs and gases were relaxed in r²SCAN+rVV10. RPBE, rev-vdW-DF2 and HSE06 are single points on the r²SCAN+rVV10 structures and lattice, and of those only rev-vdW-DF2 has dispersion. The cell keeps the untreated lattice, so a modified layer can be strained. Energies have no zero-point, thermal or spin–orbit terms, and none is a barrier. Each slab's energy had a search for lower electronic states, spin-polarised ones included (a lighter one in HSE06). Each gas is the lowest of a few shapes, in each functional's own lowest spin, which needn't be the measured ground state.", "starting_surface": "Ge₅₄H₁₈, over 124.7 Å². The slab was cut from the bulk crystal, with 3 bilayers and an H-capped back. The lowest bilayer and its H are held.", "search": "Basin hopping with short anneals, on the learned potentials PET-MAD-XS and PET-MAD-S (1.6), which have no spin, tried 20,092 structures, with the added atoms on the surface, in its bonds and beneath it. From the lowest, 400 more were tried on another learned potential. The lowest structures at a neighbouring coverage (after a further search) were also tried here, first on a learned potential. The structure shown was missed by this coverage's own search, and found by a further search from a neighbouring coverage's lowest. The surface's own atoms could move, but none was added or lost. A structure didn't count if a molecule had come off, if two like added atoms had bonded, if one lay among the held atoms, or if it stood over 6 Å above the starting top. DFT calculated 26 of them and relaxed 26, with PET-MAD-S choosing the optimiser's steps. The lowest in this cell needn't be the real surface's form, nor one that it can reach.", "known_errors": "This kind's check against measurements passed for structures, and missed for energies and levels. In r²SCAN+rVV10, 25 bond lengths of adatoms on metals, Si and Ge were off by a mean 1.3% (0.03 Å), and the commonest site was right in all 30 layers, though for I on Ni(100) the lowest structure was a rebuilt one, and not the measured overlayer. It overbound H, O, Cl and I on metals by a mean 12% of the bond to the free atom (0.41 eV in 14 cases, against a mark of 8%), and by 28% in the four with a halogen. On those 14, rev-vdW-DF2 erred by 12% and RPBE by 5%. They take the lowest calculated coverage, which can be below the measured one. In r²SCAN+rVV10, eight changes of a work function, ionisation energy or electron affinity were off by a mean 38% (0.51 eV, against a mark of 25%), and 11 of 12 measured signs were right. The largest error was 87% (2.6 eV), for O on diamond, where the search found a rebuilt layer that the real surface needn't have. No binding energy was checked on a semiconductor. Against nine measured enthalpies of reactions among main-group gases, the bare electronic energies were off by a mean 2% (0.16 eV) in r²SCAN+rVV10, 8% in RPBE, 5% in rev-vdW-DF2 and 2% in HSE06. Against four of tungsten's fluorides, which also lack spin–orbit coupling, r²SCAN+rVV10 overbound by a mean 7% (0.9 eV). Removal energies haven't been checked against measurements, and aren't etch rates. They can jump by several eV between coverages, with how well the hole heals. Of about 1,600 whose remaining atoms another calculation also reached, a fifth were over 10% lower with the rest in its lowest known form. RPBE's removal energies can be far below the others'. In one test each on Si, TiN and HfO₂, relaxing the slabs in RPBE at its own volume raised them by 1, 5 and 19% (up to 0.65 eV), which closed under a fifth of that difference. A second search, twice as hard and from another seed, ended over 0.05 eV a cell above or below the first in 3 of 78 plain overlayers, and in 33 of 76 rebuilt layers. Those 33 differed by a median 3% of the mean reaction energy (0.04 eV), and four by over 10%. On the same structures and one k-point, VASP differed from our DFT code by a mean 0.7% in both 173 reaction energies (0.01 eV) and 100 removal energies (0.03 eV). Lower structures can still have been missed. A rebuilt layer's shift of levels depends on the structure that its search ended in, which all the methods share. In 76 such layers a second search moved it by a mean 22% (0.24 eV) in r²SCAN+rVV10, and by up to 2 eV, with a change of sign. It moved 78 plain overlayers' shifts by a mean 4%, and seven of those by 0.05 to 0.5 eV.", "lowest_structure_in_r²SCAN+rVV10": "Back bonds broken in the cell: 21. Added atoms that lie beneath a neighbour: 5. Atoms other than H, N, O, S and halogens that lie over 1.2 Å from the starting places that they best match: 9 Ge (up to 2.6 Å; 3 lifted by over 1.5 Å, and at most 1.9). With so many moved, another matching of the atoms could give far fewer broken and new bonds. New bonds among the surface's own atoms: 8 Ge–Ge.", "reaction_energies_eV (negative is downhill)": [{"reaction": "1/2 O₂(g) → O(surface)", "mean_from_the_starting_surface": {"r²SCAN+rVV10": -2.58, "RPBE": -2.14, "rev-vdW-DF2": -2.46, "HSE06": -2.42}, "methods_on_its_sign": "they agree", "mean_from_9_to_18_in_the_cell": {"r²SCAN+rVV10": -2.57, "RPBE": -1.98, "rev-vdW-DF2": -2.39, "HSE06": -2.34}}, {"reaction": "O(g) → O(surface)", "mean_from_the_starting_surface": {"r²SCAN+rVV10": -5.41, "RPBE": -5.03, "rev-vdW-DF2": -5.55, "HSE06": -5.13}, "methods_on_its_sign": "they agree"}, {"reaction": "H₂O(g) → O(surface) + H₂(g)", "mean_from_the_starting_surface": {"r²SCAN+rVV10": -0.09, "RPBE": 0.22, "rev-vdW-DF2": -0.04, "HSE06": 0.2}, "methods_on_its_sign": "they disagree, though the two with dispersion agree"}], "taking_off_an_atom": {"about": "The energy to take one atom of the surface into the gas, alone or with ligands from within 5 Å. PET-MAD-S ranked up to 12 unlike atoms that have enough within that reach, mostly with only their own and the nearest others, and DFT relaxed what the easiest of those left behind. That had no further search, so each value is an upper bound on its reaction's energy in this cell. A lone atom was taken from a modified site. Bonds and moves are net changes, since a like atom can drop into the hole. Only these products were tried.", "from_this_surface": [{"leaves_as": "GeH(g)", "its_unpaired_electrons_in_r²SCAN+rVV10": 1, "energy_eV": {"r²SCAN+rVV10": 4.69, "RPBE": 3.68, "rev-vdW-DF2": 4.15, "HSE06": 4.42}, "methods_on_the_sign": "they agree", "bonds_cut": {"Ge–Ge": 2, "Ge–O": 1}, "net_bonds_gained_by_the_rest": {"Ge–O": 2}, "its_ligands": "It had 1 of its 1 ligand already.", "atoms_tried": 11, "largest_move_of_the_rest_Å": 2.02, "doubts": ["Some of these results are doubtful; see the notes after them."], "notes_on_the_results": {"doubts": ["It has little or no gap in r²SCAN+rVV10, and the mesh was chosen for a slab with one."]}}, {"leaves_as": "GeO(g)", "its_unpaired_electrons_in_r²SCAN+rVV10": 0, "energy_eV": {"r²SCAN+rVV10": 3.29, "RPBE": 1.82, "rev-vdW-DF2": 2.52, "HSE06": 2.89}, "methods_on_the_sign": "they agree", "bonds_cut": {"Ge–Ge": 2, "Ge–H": 1, "O–H": 1}, "net_bonds_gained_by_the_rest": {"Ge–H": 1, "O–H": 1}, "its_ligands": "It had 1 of its 1 ligand already.", "atoms_tried": 12, "largest_move_of_the_rest_Å": 2.12, "with_the_rest_in_its_lowest_known_form": {"about": "Another calculation reached a lower structure of the remaining atoms, by taking GeO off the surface with added O (18 in the cell), in another structure of that surface. Getting there from this one may take several hops, which weren't calculated.", "energy_eV": {"r²SCAN+rVV10": 2.9, "RPBE": 0.74, "rev-vdW-DF2": 1.81, "HSE06": 2.07}}}], "from_the_starting_surface": [{"leaves_as": "GeH(g)", "its_unpaired_electrons_in_r²SCAN+rVV10": 1, "energy_eV": {"r²SCAN+rVV10": 5.63, "RPBE": 4.2, "rev-vdW-DF2": 4.74, "HSE06": 5.51}, "methods_on_the_sign": "they agree", "bonds_cut": {"Ge–Ge": 3}, "its_ligands": "It had 1 of its 1 ligand already.", "atoms_tried": 2, "largest_move_of_the_rest_Å": 0.19, "doubts": ["Some of these results are doubtful; see the notes after them."], "notes_on_the_results": {"doubts": ["It has little or no gap in r²SCAN+rVV10, and the mesh was chosen for a slab with one."]}}]}, "the_modified_layer": {"about": "All in r²SCAN+rVV10, as means over each group. For the surface's own atoms, two numbers are the values before and after the modification. Bonds are judged by distance. A back bond joins two of the starting surface's atoms, other than H and terminal groups, and counts as broken once it's 25% longer or another atom has gone into it. ICOHP (more negative for a stronger covalent bond, and not a bond energy) and the bond order ICOBI come from our DFT code's own, still provisional projection, and compare only between bonds of the same elements. Bader's charges are left out where their basins are in doubt. Löwdin's depend on the projection, and show only trends.", "added_atoms": [{"atoms": "8 O, bonded to 2 Ge", "height_over_those_Å": 0.41, "Bader_charge_e": -1.28, "Löwdin_charge_e": -0.75, "O–Ge": {"length_Å": 1.775, "range_Å": [1.74, 1.8], "ICOHP_eV": -7.49, "ICOBI": 0.76}}, {"atoms": "5 O, bonded to 1 Ge and 1 H", "height_over_those_Å": 0.59, "Bader_charge_e": -1.24, "Löwdin_charge_e": -0.71, "O–Ge": {"length_Å": 1.769, "range_Å": [1.75, 1.8], "ICOHP_eV": -7.62, "ICOBI": 0.82}, "O–H": {"length_Å": 0.977, "ICOHP_eV": -9.31, "ICOBI": 0.75}}, {"atoms": "5 O, bonded to 2 Ge, with at least one of those over 0.6 Å above it", "height_over_those_Å": -0.36, "Bader_charge_e": -1.29, "Löwdin_charge_e": -0.76, "O–Ge": {"length_Å": 1.773, "ICOHP_eV": -7.44, "ICOBI": 0.76}}], "lowest_and_highest_added_atom_over_the_starting_top_Å": [-2.16, 1.09], "mean_distance_to_the_nearest_like_added_atom_Å": {"O": 2.75}, "the_surface's_atoms": [{"atoms": "1 Ge, bonded to 1 O of the added atoms", "rise_Å": 1.31, "Bader_charge_e": [0.31, 1.0], "change_of_Löwdin_charge_e": 0.5, "back_bonds_an_atom": {"before": 3.0, "kept": 1.0, "broken": 2.0, "new": {"Ge": 1.0}}, "kept_back_bonds": {"to": "Ge", "length_Å": [2.438, 2.437], "ICOHP_eV": [-5.29, -5.38], "ICOBI": [0.904, 0.878]}}, {"atoms": "1 Ge, bonded to 2 O of the added atoms", "rise_Å": 0.64, "Bader_charge_e": [0.31, 1.61], "change_of_Löwdin_charge_e": 0.91, "back_bonds_an_atom": {"before": 3.0, "kept": 1.0, "broken": 2.0}, "kept_back_bonds": {"to": "Ge", "length_Å": [2.438, 2.428], "ICOHP_eV": [-5.29, -5.51], "ICOBI": [0.904, 0.833]}}, {"atoms": "6 Ge, bonded to 3 O of the added atoms", "rise_Å": 0.39, "Bader_charge_e": [0.16, 1.84], "change_of_Löwdin_charge_e": 1.21, "back_bonds_an_atom": {"before": 3.5, "kept": 1.0, "broken": 2.5}, "kept_back_bonds": {"to": "Ge", "length_Å": [2.439, 2.418], "ICOHP_eV": [-5.31, -5.61], "ICOBI": [0.909, 0.822]}}, {"atoms": "2 lifted Ge, bonded to 3 O of the added atoms", "rise_Å": 1.76, "Bader_charge_e": [0.31, 2.01], "change_of_Löwdin_charge_e": 1.22, "back_bonds_an_atom": {"before": 3.0, "kept": 0.0, "broken": 3.0, "new": {"Ge": 0.5}}}, {"atoms": "1 lifted Ge, bonded to 4 O of the added atoms", "rise_Å": 1.54, "Bader_charge_e": [0.31, 2.49], "change_of_Löwdin_charge_e": 1.51, "back_bonds_an_atom": {"before": 3.0, "kept": 0.0, "broken": 3.0}}], "broken_back_bonds_in_the_cell": 21}, "levels_eV": {"about": "The edges are the highest filled and lowest empty levels on the mesh, from the vacuum over the top face. The whole slab's are often states of its untreated back, so the upper half's take only levels with a third or more of their weight above about the starting slab's middle, and can jump by 1 eV or more as a level crosses that share. They are a thin slab's, which may be surface states, and aren't the bulk's ionisation energy or electron affinity.", "edges": {"r²SCAN+rVV10": {"before": {"whole_slab": [-4.54, -3.73], "upper_half": [-4.54, -3.73]}, "after": {"whole_slab": [-5.75, -4.66], "upper_half": [-6.3, -4.66]}}, "HSE06": {"before": {"whole_slab": [-4.7, -3.52], "upper_half": [-4.7, -3.52]}, "after": {"whole_slab": [-5.97, -4.52], "upper_half": [-6.54, -4.52]}}}, "rise_of_the_vacuum_level_over_the_held_atoms'_potential": {"r²SCAN+rVV10": 1.07, "RPBE": 0.97, "rev-vdW-DF2": 1.04, "HSE06": 1.14}}, "other_structures": {"others_that_r²SCAN+rVV10_relaxed_to_within_0.01_to_0.2_eV_a_cell": 2, "some_with_other_sites_or_bonds (which needn't be the next lowest)": [{"r²SCAN+rVV10_energy_above_this_one_eV_a_cell": 0.52, "added_atoms": "9 O bonded to 1 Ge and 1 H; 6 O bonded to 3 Ge; 3 O bonded to 2 Ge, with at least one of those over 0.6 Å above it. Broken bonds of the surface's own: 12. New ones: 3."}, {"r²SCAN+rVV10_energy_above_this_one_eV_a_cell": 0.81, "added_atoms": "9 O bonded to 3 Ge; 6 O bonded to 1 Ge and 1 H; 3 O bonded to 3 Ge, with at least one of those over 0.6 Å above it. Broken bonds of the surface's own: 18. New ones: 6."}]}, "structure": {"about": "Relaxed in r²SCAN+rVV10, in Cartesian Å, and without its 36 deepest atoms.", "cell": [[12.0, 0.0, 0.0], [-6.0, 10.392, 0.0], [0.0, 0.0, 30.0]], "added": ["O 4.24 4.93 13.46", "O -2.26 10.19 13.21", "O 1.97 2.11 13.03", "O -2.33 5.32 13.01", "O -0.79 7.70 13.00", "O 6.82 5.40 13.00", "O 5.40 2.07 12.85", "O -3.64 7.86 12.71", "O 2.13 6.72 12.51", "O 8.10 1.82 12.25", "O -0.48 5.85 10.95", "O 0.58 3.17 10.89", "O 4.82 5.69 10.76", "O 3.51 3.04 10.75", "O 8.15 6.00 10.61", "O 6.61 3.53 10.53", "O 9.52 3.53 10.41", "O 2.11 5.42 10.21"], "others": ["H 0.25 5.20 13.60", "H 3.33 5.24 13.43", "H 2.45 1.31 13.33", "H 5.69 9.26 13.32", "H 1.94 9.27 13.22", "H 4.46 0.46 13.10", "H 4.95 2.92 13.01", "Ge -0.70 5.96 12.71", "H -1.35 2.36 12.61", "Ge 5.24 6.01 12.48", "Ge 8.27 6.13 12.37", "Ge -2.10 8.67 12.32", "Ge 5.06 8.40 12.22", "Ge 2.60 8.42 12.14", "H 2.13 6.23 11.65", "Ge 6.52 2.03 11.49", "Ge 9.68 2.10 11.47", "Ge 2.02 2.20 11.28", "Ge 5.90 9.20 10.04", "Ge 0.47 4.71 10.01", "Ge -1.99 9.26 9.96", "Ge 3.70 4.61 9.96", "Ge 1.95 0.22 9.92", "Ge 2.03 9.22 9.91", "Ge 8.05 4.38 9.90", "Ge 6.04 0.27 9.89", "Ge 9.99 0.34 9.82", "Ge 5.97 8.15 7.72", "Ge -2.00 8.16 7.69", "Ge 2.02 8.15 7.66", "Ge 1.97 1.08 7.62", "Ge 0.02 4.62 7.61", "Ge 6.01 1.11 7.60", "Ge 4.01 4.58 7.56", "Ge 9.99 1.15 7.55", "Ge 7.99 4.61 7.52"]}, "run_times": ["r²SCAN+rVV10 relaxation of the starting surface in our DFT code, with other functionals' single points (72 atoms): 608 s on 16 vCPUs (AMD EPYC).", "r²SCAN+rVV10 relaxations of a gas in our DFT code, with other functionals' single points, 6 runs (1 to 3 atoms): 29 to 800 s each on 8 vCPUs (AMD EPYC).", "relaxations with the treatment undone, on the learned potential PET-MAD-S (1.6): 22 s on 16 vCPUs (AMD EPYC 9755).", "r²SCAN+rVV10 relaxations of the surfaces that products leave behind, in our DFT code, with other functionals' single points (70 atoms): 3,005 s on 16 vCPUs (AMD EPYC).", "HSE06 single points in our DFT code, from r²SCAN+rVV10's states (70 atoms): 98 s on one H200.", "a look for atoms to remove, on the learned potential PET-MAD-S (1.6): 20 s on 16 vCPUs (Intel Xeon).", "basin hopping on the learned potentials PET-MAD-XS and PET-MAD-S (1.6), 4 runs (90 atoms): 2,207 to 3,758 s each on 16 vCPUs (Intel Xeon).", "random changes to structures, with no calculation, 2 runs: 5 to 6 s each on 4 vCPUs (AMD EPYC).", "relaxations with a learned potential, and not DFT, 4 runs (90 atoms): 2 to 43 s each on one shared H100.", "r²SCAN+rVV10 relaxations of a coverage's candidates in our DFT code, with other functionals' single points, 3 runs (90 atoms): 2,448 to 7,259 s each on 16 vCPUs (AMD EPYC 9755, Intel Xeon, Intel Xeon 6975P-C).", "r²SCAN+rVV10 relaxations of the surfaces that products leave behind, in our DFT code, with other functionals' single points (88 atoms): 4,923 s on 32 vCPUs (Intel Xeon Platinum 8488C).", "HSE06 single points in our DFT code, from r²SCAN+rVV10's states (88 atoms): 137 s on one H100.", "a look for atoms to remove, on the learned potential PET-MAD-S (1.6): 96 s on 32 vCPUs (AMD EPYC 9755)."]}